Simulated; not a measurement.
{"formula": "Sr2Ni2Rh", "space_group": "Immm", "property": "relaxed structure and formation energy", "method": {"name": "r²SCAN", "program": "dft", "known_error": "On alloys and other crystals with few anions or none in our tests, it missed measured formation enthalpies by 0.05 eV per atom and volumes by 1.5% on average. Its competing phases and elements may have used any of our builds. Put on one zero, their energies agreed within 0.13 meV per atom in nine of ten, but about one magnetic run in fifty ended in another state."}, "notes": ["A learned potential took the relaxation's first steps, and DFT finished it. No distortion of lower symmetry was looked for, except any that an order of spins or orbitals brings, so the crystal may be unstable against one.", "The hull is built from a list of measured and predicted phases of these elements, in the same method. Most of those were relaxed by a learned potential and then loosely by DFT, which in a few left the potential's cell as it was.", "In our tests the cohesive energies of 22 transition metals missed by 0.4 eV per atom on average, and a compound carries its elements' errors in proportion.", "The states at the Fermi level are averaged over about 0.1 eV.", "The formation energy is relative to fcc Sr (ferromagnetic in r²SCAN, unlike the real metal; the moments lower that metal by about 8 meV per Sr atom), ferromagnetic fcc Ni and fcc Rh.", "Our list of phases has no other structure of this formula, so none was compared."], "values": {"formation_energy_eV_per_atom": -0.089, "energy_above_hull_meV_per_atom": 61, "cohesive_energy_eV_per_atom": 3.76, "band_gap_eV": 0.0, "states_at_fermi_level_per_eV_per_atom": 0.48, "unenhanced_sommerfeld_coefficient_mJ_per_K2_per_mol_of_atoms": 1.14, "density_g_per_cm3": 6.35, "volume_Å3_per_atom": 20.68, "magnetic_order": "none", "dimensions_of_bonding": 3, "is_polar": false, "nearest_neighbours_Å": {"Ni–Ni": 2.43, "Ni–Rh": 2.5, "Sr–Rh": 3.1}, "neighbours": {"Sr": "4 Rh (2 at 3.10 and 2 at 3.62 Å), 6 Ni (4 at 3.12 and 2 at 3.13 Å) and 5 Sr (4 at 3.50 and 1 at 3.62 Å)", "Ni": "2 Ni at 2.43 and 2.61 Å, 2 Rh at 2.50 Å and 6 Sr (4 at 3.12 and 2 at 3.13 Å)", "Rh": "4 Ni at 2.50 Å and 8 Sr (4 at 3.10 and 4 at 3.62 Å) [distorted icosahedron]"}, "lowest_mixture_of_other_formulas": [{"formula": "Sr2NiRh", "space_group": "R3m", "share_of_atoms": 0.8, "formation_energy_eV_per_atom": -0.188, "structure_is_from": "Alexandria"}, {"formula": "Ni", "share_of_atoms": 0.2}], "energy_above_that_mixture_meV_per_atom": 61}, "structure": {"cell": {"a": 4.377, "b": 5.033, "c": 9.387}, "sites": [["Sr", "4i", 0, 0, 0.3073], ["Ni", "4g", 0, 0.2412, 0], ["Rh", "2b", 0, 0.5, 0.5]], "relaxed_in": "r²SCAN", "before_relaxation": {"source": "a calculated one from the Alexandria database", "space_group": "Immm", "cell": {"a": 4.431, "b": 5.08, "c": 9.439}, "sites": [["Sr", "4i", 0, 0, 0.306], ["Ni", "4g", 0, 0.2452, 0], ["Rh", "2b", 0, 0.5, 0.5]]}}, "notes_on_the_results": {"notes": ["No lower state came from starting with parallel or opposed spins."]}, "run_times": {"relaxation_and_ground_state": ["The learned potential PET-OMat, first guess at the structure, which DFT may not use (5 atoms): 8 s on 4 vCPUs (AMD EPYC).", "r²SCAN single point, 9 runs: from 8 s (5 atoms, 320 k-points, light settings) to 24 s (10 atoms, 160 k-points, spin-polarised, light settings) on 4 vCPUs (AMD EPYC), summing to 2.1 min.", "r²SCAN single point, 3 runs (10 atoms, 192 k-points, spin-polarised, light settings): 10 to 15 s each on 16 vCPUs (AMD EPYC), summing to 36 s.", "r²SCAN relaxation (5 atoms, 432 k-points, 5 steps): 16 s on 4 vCPUs (AMD EPYC).", "r²SCAN single point with band energies (5 atoms, 432 k-points, bands at 326 k-points): 25 s on 4 vCPUs (AMD EPYC).", "Together these used 21 vCPU-minutes."]}}